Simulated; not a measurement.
{"formula": "Ba3Ru2Sn7", "space_group": "Cmmm", "property": "Mössbauer parameters", "of": {"nucleus": "99Ru"}, "method": {"name": "r²SCAN", "program": "dft", "known_error": "In our tests its isomer shifts missed 11 measured ones by 0.06 mm/s on average, of a range of 1.9."}, "notes": ["The parameters are for atoms at rest. Velocities are for the γ ray of 89.4 keV. The coupling is eQVzz, for the excited level's tabulated quadrupole moment Q of +231 mb (Stone, IAEA, INDC(NDS)-0833, 2021).", "The isomer shift is against Ru metal, from the density at the nucleus by a straight line that is fitted to the measured shifts of 11 sites. Four of those are complex ions, which we calculated in salts of our own choice. We haven't compared this nucleus's calculated couplings with measured ones.", "Spin–orbit coupling is left out, which can move the gradients at and beside Sn. In our tests it moved some heavy elements' by next to nothing, and Bi's in Bi₂Se₃ by over half."], "values": {"sites": {"Ru": {"isomer_shift_mm_per_s": -0.49, "quadrupole_coupling_mm_per_s": 0.19, "Vzz_1e21_V_per_m2": 2.51, "asymmetry": 0.16, "Vzz_axis": "along c"}}}, "structure": {"cell": {"a": 4.921, "b": 28.212, "c": 4.965}, "sites": [["Ba", "2a", 0, 0, 0], ["Ba", "4j", 0, 0.3156, 0.5], ["Ru", "4i", 0, 0.1235, 0], ["Sn", "2c", 0.5, 0, 0.5], ["Sn", "4i", 0, 0.2168, 0], ["Sn", "4i", 0, 0.4081, 0], ["Sn", "4j", 0, 0.089, 0.5]], "relaxed_in": "r²SCAN", "starting_structure": "a calculated one from the Alexandria database"}, "ground_state": {"method": "r²SCAN", "program": "dft", "energy_above_hull_meV_per_atom": 118, "magnetic_order": "none"}, "notes_on_the_results": {"notes": ["By Löwdin's projections, Ru's d orbitals hold 7.57 electrons, and dxy + dx²−y² − (dxz + dyz)/2 − dz² is +0.09, with z along the axis of Vzz. These counts move charge from anions to cations, so they compare only between sites with like neighbours, and to about 0.03 electron. A positive imbalance makes Vzz more positive, but uneven p orbitals, which aren't counted, often outweigh it."]}, "run_times": {"this_property": ["r²SCAN single point with electric field gradients, 2 runs (12 atoms): 14 s (640 k-points) and 16 s (280 k-points) on 16 vCPUs (AMD EPYC).", "r²SCAN single point (12 atoms, 280 k-points): 24 s on 16 vCPUs (AMD EPYC).", "Together these used 14 vCPU-minutes."]}}